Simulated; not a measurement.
{"formula": "K5PPo", "space_group": "P4/mmm", "property": "spin–orbit splittings at the band edges", "method": {"name": "r²SCAN with spin–orbit coupling", "program": "dft", "known_error": "In our tests on 11 semiconductors with no atom heavier than tellurium, r²SCAN's split-off energies were typically 5% under the measured ones (in Carrier and Wei, arXiv:cond-mat/0403409), while its gaps are usually too narrow, and its spin splittings have had only one test against measurement (Sakano et al., arXiv:1205.3005)."}, "notes": ["The bands, and so the gap, were made self-consistent with spin–orbit coupling, with no atom moved.", "The crystal has an inversion, which with time reversal keeps every level twofold, so no band's spins are split.", "The remaining notes are on the crystal's structure and ground state.", "Nearly all the compounds of Po from which the hull is built are copies of like elements' compounds, so a missing competing phase is likelier than usual.", "Without spin–orbit coupling, the gap in r²SCAN+rVV10 of a compound of Pb, Bi or Po can be far wider than the real one, as it is in PbTe and Bi₂Te₃."], "structure": {"cell": {"a": 5.548, "c": 8.527}, "sites": [["K", "1a", 0, 0, 0], ["K", "4i", 0, 0.5, 0.3014], ["P", "1b", 0, 0, 0.5], ["Po", "1c", 0.5, 0.5, 0]], "relaxed_in": "r²SCAN+rVV10", "starting_structure": "a guess, made by putting other elements into another crystal's structure, with its cell estimated from like compounds, by learned potentials and a fit to DFT's volumes"}, "values": {"r²SCAN_gap_without_the_coupling_eV": 0.63, "r²SCAN_gap_with_the_coupling_eV": 0.64, "valence_top_at": "M", "conduction_bottom_at": "Γ", "valence_spin_splitting_meV": 0, "valence_spin_splitting_coefficient_α_eV_Å": 0, "conduction_spin_splitting_meV": 0, "conduction_spin_splitting_coefficient_α_eV_Å": 0}, "ground_state": {"method": "r²SCAN+rVV10", "program": "dft", "energy_above_hull_meV_per_atom": 0, "magnetic_order": "none"}, "notes_on_the_results": {"notes": ["Without the coupling, neither edge is a threefold level that lies clear of the other bands, so no split-off energy is given."]}, "run_times": {"this_property": ["r²SCAN single point, 2 runs (7 atoms): 7 s (36 k-points) and 11 s (150 k-points) on 4 vCPUs (Intel Xeon).", "r²SCAN single point with band energies, 3 runs (7 atoms, 96 k-points): from 13 s (bands at 6 k-points) to 23 s (bands at 79 k-points) on 4 vCPUs (Intel Xeon), summing to 51 s.", "r²SCAN+SOC single point with band energies (7 atoms, 64 k-points, with a search for the band edges over many further k-points): 2.1 min on 16 vCPUs (Intel Xeon).", "Together these used 39 vCPU-minutes."]}}